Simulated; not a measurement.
{"formula": "NaMnF3", "space_group": "Pnma", "property": "electric field gradients and quadrupole couplings", "method": {"name": "r²SCAN+U (U = 1.7 eV on Mn)", "program": "dft", "known_error": "In our tests on 74 crystals, none a known magnet or with a U, 83 quadrupole couplings lay typically 10% from the measured ones, but small ones can be far off, and in four salts with nearly degenerate d orbitals Fe's Mössbauer splittings were mostly 1.6 to 3 times too large."}, "notes": ["The gradients are for atoms at rest. Vzz is the tensor's principal value of largest size. A coupling is the size of eQVzz/h, for the isotope's tabulated quadrupole moment Q (Stone, IAEA, INDC(NDS)-0833, 2021). A site's number counts its element's sites in the structure's order.", "The gradients are those of the magnetic state, whose order, uneven filling of the orbitals or slight distortion can give a site a gradient or an asymmetry that the structure's symmetry forbids. Where it makes a site's atoms differ, the largest is given. An NQR line leaves out the hyperfine field of that order, which would split it.", "The remaining notes are on the crystal's structure and ground state.", "In our tests on five chlorides and bromides, the gap in r²SCAN with a U was up to 1.5 eV too narrow. We have tested no fluoride, whose gap may be several eV too narrow.", "r²SCAN+U can choose the wrong magnetic order, or give one to a crystal that really has none."], "structure": {"cell": {"a": 5.756, "b": 7.968, "c": 5.506}, "sites": [["Na", "4c", 0.0616, 0.25, 0.5182], ["Mn", "4a", 0, 0, 0], ["F", "4c", 0.4428, 0.25, 0.3757], ["F", "8d", 0.1951, 0.5656, 0.3098]], "relaxed_in": "r²SCAN+U (U = 1.7 eV on Mn)", "starting_structure": "a measured one from the Crystallography Open Database"}, "values": {"sites": {"Na": {"Vzz_1e21_V_per_m2": -0.8, "asymmetry": 0.62, "Vzz_axis": "at 75° to its shortest bond (to F)", "isotope": "23Na", "quadrupole_coupling_size_MHz": 2.01, "highest_NQR_line_MHz": 1.07}, "Mn": {"Vzz_1e21_V_per_m2": 1.15, "asymmetry": 0.14, "isotope": "55Mn", "quadrupole_coupling_size_MHz": 9.14, "highest_NQR_line_MHz": 2.73}, "F1": {"Vzz_1e21_V_per_m2": 4.87, "asymmetry": 0.22}, "F2": {"Vzz_1e21_V_per_m2": 5.16, "asymmetry": 0.13}}}, "ground_state": {"method": "r²SCAN+U", "program": "dft", "energy_above_hull_meV_per_atom": 0, "magnetic_order": "antiferromagnetic"}, "run_times": {"this_property": ["r²SCAN+U single point with electric field gradients (20 atoms, 150 k-points, spin-polarised): 27 s on 16 vCPUs (AMD EPYC)."]}}